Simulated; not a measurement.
{"step": "NH3* → NH2* + H*", "covered_by": "(Cp)*, 4 in the cell, or 2.3 a nm²", "abbreviations": {"Cp": "cyclopentadienyl, C5H5"}, "face": "Mo(110)", "about": "Part of a network of reactions for the thermal atomic layer deposition of Mo on itself. The slab was cut from the crystal at rev-vdW-DF2's lattice (a = 3.149 Å), and is 6.7 Å thick, with its lowest 50% of atoms held. In rev-vdW-DF2's tests of this slab with Cl, CO and an adatom, a finer k-mesh than the energies' moved an energy of adsorption by up to 0.03 eV (1.5%), a wider cell (where the site was the same) by 0.02 eV (0.8%), and more held layers by 0.02 eV (0.9%), where the percentages are of those energies' mean size. ", "method": "Plane-wave PAW DFT in our DFT code. rev-vdW-DF2 made the structures and vibrations, from starts that learned potentials proposed, and r²SCAN+rVV10, optB88-vdW and RPBE are single points on those structures. optB88-vdW is close kin to rev-vdW-DF2, so their agreement shows little. RPBE has no dispersion, so it binds large fragments too weakly, to the slab and to each other. A star marks what is adsorbed. Energies are electronic, with no zero-point energy unless they say so. PET-MAD ran with D3 dispersion. The slab is Mo100, with its lowest 50 atoms held, in a cell of 1.75 nm² by 22.5 Å, with a dipole correction. Its k-mesh is 2×2 shifted for structures and 3×3 for energies, which are extrapolated from a Gaussian smearing of 0.2 eV. Each energy had a search for lower electronic states. rev-vdW-DF2's also tested for a magnet, and the other methods have spin only where it found one. In a bond or a structure the slab's atoms are marked (s) and the layer's (l), and z is from the slab's highest atom under the layer alone. Atoms count as bonded within 1.22 times the sum of their covalent radii plus 0.1 Å, and hollows of different stacking aren't told apart. Wavenumbers are with the slab held still, so by the reduced mass the stretch of a bond to one of its atoms is too low, by up to about half where that atom is much the lighter. The layer is held still too, so the stretch of a heavy atom's bond to one of its light atoms can be several times too low. The layer's copies are spectators, and whatever the equation names is added to them. Every structure has that same count, which stay whole on the slab but are arranged anew, and its energy is taken against the layer alone, as its own search arranged it, which needn't be the lowest way. What is added can squeeze the spectators into the rest of a small cell, which can cost more than on a wide face at this coverage. Only a metal atom that is added, bare or in a complex, may bond to spectators, and not if one of its ligands is their like. Any other bond to one counts as another species, and so as another step. Whether such a layer would form, or last at a process's temperature, isn't tested here. Each reactant and product is at its lowest found, in a cell of its own with the whole layer.", "the_layer_alone_in_rev-vdW-DF2": {"copies_by_their_bonds": {"C to 1 Mo; C to 2 Mo (×4)": 4}}, "search": "The learned potential PET-MAD began 18 scans and 40 guesses with the bonds half made, tried tops in 112 further arrangements of the spectators, and refined the lowest. DFT tried 3 of its lowest paths, and a lower one may exist. Moves between sites, of the spectators too, are taken to be faster than the step.", "known_errors": ["Against 15 barriers of small molecules on Ru, Rh, Ir and NiAl, derived from measurements (three are those of functionals that match molecular beams, one of them RPBE), the mean absolute error was 0.41 eV (46% of the mean size) in rev-vdW-DF2, 0.50 (55%) in r²SCAN+rVV10, 0.35 (39%) in optB88-vdW and 0.16 (18%) in RPBE. On average rev-vdW-DF2 put the 7 from the gas 0.56 eV (77%) too low, the 5 splittings on the surface 0.29 eV (31%) too low and the 3 recombinations 0.28 eV (22%) too high. In rev-vdW-DF2, 29 differences between them of over 0.2 eV (0.87 on average) were 58% off, and 86% had the right sign. So rev-vdW-DF2 missed our pass mark (0.2 eV and 25%, with differences under 50% off and 85% right in sign). RPBE met it. Trends between faces are barely tested. No measured case had a halogen, a precursor or a large ligand, or was on Mo or a silicide.", "That check is of clean faces. Among spectators only two values were checked, water's binding among O on Ru and CO's barrier to burning among O on Rh (with 0.44 of a layer, against the measured 0.5), and the mean absolute error was 0.18 eV (20% of the mean size) in rev-vdW-DF2, 0.33 (37%) in r²SCAN+rVV10, 0.18 (21%) in optB88-vdW and 0.27 (30%) in RPBE. These are too few for a pass.", "A lower arrangement may exist. A fragment that is no step's reactant has seldom had such a start.", "Of 161 random states and tops on covered faces, a search twice as long from another seed found one lower by over 0.1 eV for 29 (18%), by 1.12 eV at most, and only a higher one for 25. It found one for 1 of the 2 that had none.", "In 14 random cases with no spin in the narrower cells, VASP's r²SCAN+rVV10 gave the saddles' heights over their two ends within 0.008 eV of this program's on average (1.0% of their mean size), and 0.04 eV at worst."], "outcome": "The top is a saddle that was converged on DFT's forces, with a negative curvature along its mode. DFT relaxations from its two sides gave the structures before and after it. Those could stop at 0.05 eV/Å, so either may be a shelf and no true minimum.", "top_above_the_reactants_eV": {"covered": {"rev-vdW-DF2": 0.65, "r²SCAN+rVV10": 0.66, "optB88-vdW": 0.71, "RPBE": 0.76, "range": "0.11 eV, 16% of their mean size (0.06 eV without RPBE)"}, "clean": {"rev-vdW-DF2": 0.76, "r²SCAN+rVV10": 0.78, "optB88-vdW": 0.82, "RPBE": 0.92}}, "top_above_the_free_molecule_eV": {"covered": {"rev-vdW-DF2": -0.19, "r²SCAN+rVV10": -0.24, "optB88-vdW": -0.19, "RPBE": 0.63, "range": "0.87 eV, 278% of their mean size (0.05 eV without RPBE)", "signs": "differ, but only by RPBE's"}, "clean": {"rev-vdW-DF2": -0.35, "r²SCAN+rVV10": -0.44, "optB88-vdW": -0.3, "RPBE": 0.26}}, "top_above_the_products_eV": {"covered": {"rev-vdW-DF2": 1.61, "r²SCAN+rVV10": 1.77, "optB88-vdW": 1.63, "RPBE": 1.61, "range": "0.16 eV, 10% of their mean size (0.16 eV without RPBE)"}, "clean": {"rev-vdW-DF2": 1.59, "r²SCAN+rVV10": 1.68, "optB88-vdW": 1.64, "RPBE": 1.57}}, "reaction_energy_eV": {"covered": {"rev-vdW-DF2": -0.96, "r²SCAN+rVV10": -1.11, "optB88-vdW": -0.92, "RPBE": -0.84, "range": "0.27 eV, 28% of their mean size (0.19 eV without RPBE)", "signs": "agree"}, "clean": {"rev-vdW-DF2": -0.83, "r²SCAN+rVV10": -0.9, "optB88-vdW": -0.82, "RPBE": -0.65}}, "rise_of_the_top_from_the_clean_face_eV": {"rev-vdW-DF2": 0.16, "r²SCAN+rVV10": 0.2, "optB88-vdW": 0.12, "RPBE": 0.37, "range": "0.25 eV, 118% of their mean size (0.08 eV without RPBE)", "signs": "agree"}, "rates": {"about": "By transition-state theory, at kT/h over the highest in free energy of the top and the two sides, with no tunnelling, diffusion or count of equivalent paths. Where two fragments meet, a constant is per site, and is to be multiplied by both coverages. The adsorbate's atoms vibrate harmonically on a rigid slab, with imaginary modes and those under 50 cm⁻¹ raised to that, which understates the entropy of what is loosely bound. They leave out the layer's own vibrations and the entropy of its arrangements.", "°C": [200, 300, 400], "forward": {"rev-vdW-DF2_zero_point_change_to_the_top_eV": -0.18, "rev-vdW-DF2_prefactor_over_the_top_at_300_°C_per_s": "2.2e+12", "log10_rate_constant_per_s": {"rev-vdW-DF2": [7.4, 8.3, 8.9], "r²SCAN+rVV10": [7.3, 8.2, 8.8], "optB88-vdW": [6.7, 7.7, 8.5], "RPBE": [6.1, 7.2, 8.0], "range": [1.3, 1.1, 0.9], "range_without_RPBE": [0.7, 0.6, 0.4]}}, "backward": {"rev-vdW-DF2_zero_point_change_to_the_top_eV": -0.05, "rev-vdW-DF2_prefactor_over_the_top_at_300_°C_per_s": "2.1e+13", "log10_rate_constant_per_s": {"rev-vdW-DF2": [-3.4, -0.4, 1.7], "r²SCAN+rVV10": [-5.1, -1.8, 0.5], "optB88-vdW": [-3.6, -0.6, 1.5], "RPBE": [-3.4, -0.4, 1.7], "range": [1.7, 1.4, 1.2], "range_without_RPBE": [1.7, 1.4, 1.2]}}, "from_the_gas": {"about": "Of an ideal gas that is trapped at every collision, and then either leaves or takes this step, on 15 sites a nm². It assumes a free way to where the path begins, which may be a ready hole in the layer, so the real chance may be orders of magnitude lower.", "collisions_per_site_and_s_at_10_Pa": [20000.0, 18000.0, 16000.0], "log10_chance_per_collision_if_the_way_in_is_free": {"rev-vdW-DF2": [-0.4, -0.7, -1.0], "r²SCAN+rVV10": [-0.2, -0.4, -0.7], "optB88-vdW": [-0.4, -0.8, -1.0], "RPBE": [-8.9, -7.8, -7.0], "range": [8.7, 7.4, 6.3], "range_without_RPBE": [0.2, 0.4, 0.3]}}}, "in_rev-vdW-DF2": {"apart": {"NH3*": "N to 1 Mo", "H*": "H to 3 Mo", "NH2*": "N to 2 Mo"}, "along_the_path": {"before": {"eV_against_the_top_on_the_structures_mesh": -0.6, "parting_N1–H3_Å": 1.03, "bonded": "N to 1 Mo"}, "top": {"eV_against_the_top_on_the_structures_mesh": 0.0, "parting_N1–H3_Å": 1.32, "bonded": "N to 2 Mo; H to 1 Mo"}, "after": {"eV_against_the_top_on_the_structures_mesh": -1.47, "parting_N1–H3_Å": 2.34, "bonded": "N to 2 Mo; H to 2 Mo"}}, "at_the_top": {"bonds_to_the_slab_Å": {"N1–Mo(s)": [2.25, 2.44], "H3–Mo(s)": [1.93]}, "own_bonds_Å": {"N1–H2": 1.03, "N1–H3": 1.32, "N1–H4": 1.03}, "bader_charge_e": -0.33, "bader_charges_e": {"N1": -1.1, "H2": 0.35, "H3": 0.06, "H4": 0.36}, "work_function_eV": {"the_layer_alone": 3.47, "with_it": 3.42}, "wavenumbers_cm-1": "1277i 166 213 356 414 530 795 996 1420 1554 3276 3359", "to_the_nearest_spectators_Å": ["H4–H(l) 2.14", "H2–H(l) 2.35", "H3–H(l) 2.79"], "structure_Å": "N1 0.00 0.00 1.81; H2 -0.38 -0.77 2.37; H3 1.09 -0.69 1.54; H4 0.16 0.80 2.44; Mo(s) -1.22 0.35 -0.05; Mo(s) 1.50 0.23 -0.11; H(l) -0.06 2.90 2.78; H(l) -2.58 -1.54 2.75; H(l) 1.87 -3.21 2.48"}}, "notes": ["Some of the clean face's values are from a cell of another width."], "doubts": ["The barrier to getting through the layer from the gas has no estimate here, and may be what limits this step."], "run_times": ["a search for a fragment's layers with the learned potential PET-MAD (190 atoms): 2,971 s on 16 vCPUs (AMD EPYC).", "anneals by molecular dynamics, and relaxations with a learned potential, and not DFT (140 atoms): 164 s on one shared H100.", "relaxations with a learned potential, and not DFT (140 atoms): 1 s on one shared H100.", "rev-vdW-DF2 relaxation of a slab in our DFT code, 4 runs (140 atoms): 162 to 389 s each on 16 vCPUs (AMD EPYC).", "rev-vdW-DF2 single point on a slab in our DFT code, with a search for lower electronic states, 4 runs (140 to 144 atoms): 57 to 584 s each on 16 vCPUs (AMD EPYC).", "a search for a fragment's poses with the learned potential PET-MAD (104 atoms): 131 s on 16 vCPUs (Intel Xeon).", "a search for a step's saddles with the learned potential PET-MAD, 2 runs (104 to 144 atoms): 1,687 to 1,784 s each on 16 vCPUs (AMD EPYC, Intel Xeon).", "a search for a fragment's poses among spectators with the learned potential PET-MAD (144 atoms): 321 s on 16 vCPUs (Intel Xeon).", "rev-vdW-DF2 search for a saddle and its ends in our DFT code, with the learned potential PET-MAD choosing the steps (144 atoms): 3,949 s on 16 vCPUs (Intel Xeon).", "r²SCAN+rVV10 single point on a slab in our DFT code, with a search for lower electronic states, 2 runs (140 to 144 atoms): 577 to 674 s each on 16 vCPUs (Intel Xeon).", "optB88-vdW single point on a slab in our DFT code, with a search for lower electronic states, 2 runs (140 to 144 atoms): 113 to 139 s each on 16 vCPUs (AMD EPYC).", "RPBE single point on a slab in our DFT code, with a search for lower electronic states, 2 runs (140 to 144 atoms): 93 to 278 s each on 16 vCPUs (AMD EPYC, Intel Xeon).", "rev-vdW-DF2 force constants of an adsorbate by finite differences in our DFT code (144 atoms): 1,169 s on 16 vCPUs (AMD EPYC)."]}